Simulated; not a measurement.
{"formula": "Tl2SnO3", "space_group": "Pnma", "property": "band gap", "method": {"name": "HSE06, without phonons or spin–orbit coupling, but for the values that name the coupling", "program": "dft", "known_error": "In our tests on 150 semiconductors to which it gave 1 to 4 eV, HSE06 missed the measured gap by 0.3 eV on average, and was up to about 1 eV too narrow in ionic ones."}, "notes": ["HSE06's band edges were sought on its k-mesh, at points where the ground state's bands lie at or near their edges, and where its own levels pointed to a narrower gap. So a place that symmetry doesn't fix is usually taken from those bands, and is only rough.", "The change that spin–orbit coupling makes to the gap is from HSE06 made self-consistent with it.", "In our tests on 16 gaps under 4 eV, HSE06 with the coupling was 0.2 eV narrower than measured on average, and it can be 1 eV narrower in an ionic crystal.", "Coordinates of k are in the reciprocal axes of the conventional cell."], "structure": {"cell": {"a": 10.265, "b": 3.247, "c": 12.603}, "sites": [["Tl", "4c", 0.1416, 0.25, 0.1063], ["Tl", "4c", 0.2975, 0.25, 0.3469], ["Sn", "4c", 0.0348, 0.25, 0.6102], ["O", "4c", 0.049, 0.25, 0.3115], ["O", "4c", 0.2046, 0.25, 0.692], ["O", "4c", 0.3945, 0.25, 0.0123]], "relaxed_in": "r²SCAN", "starting_structure": "a calculated one from the Materials Project"}, "values": {"band_gap_eV": 1.76, "gap_type": "indirect", "valence_top_at": "near k = (0.13, 0.46, 0)", "conduction_bottom_at": "Γ", "least_direct_gap_eV": 1.97, "least_direct_gap_at": "near k = (0.13, 0.46, 0)", "band_gap_with_spin_orbit_eV": 1.68, "least_direct_gap_with_spin_orbit_eV": 1.84}, "ground_state": {"method": "r²SCAN", "program": "dft", "energy_above_hull_meV_per_atom": 0, "band_gap_eV": 1.47, "band_gap_with_spin_orbit_eV": 1.39, "magnetic_order": "none"}, "run_times": {"this_property": ["HSE06 single point with band energies (24 atoms, 48 k-points, bands at 6 k-points): 62 s on 32 vCPUs (AMD EPYC).", "HSE06 single point with band energies (24 atoms, 10 k-points, bands at 2 k-points): 27 s on 16 vCPUs (AMD EPYC).", "HSE06+SOC single point with band energies (24 atoms, 10 k-points, bands at 2 k-points): 1.9 min on 32 vCPUs (AMD EPYC).", "Together these used 1.7 vCPU-hours."]}}